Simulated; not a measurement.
{"formula": "Rb3Sb2Br9", "space_group": "P-3m1", "property": "the band gap in LAK, TASK, mTASK or HLE17, semilocal stand-ins for a hybrid", "method": {"name": "a meta-GGA made for gaps, starting from the crystal as relaxed in r²SCAN+rVV10", "program": "VASP 6.6.1", "settings": {"functional": "TASK"}, "run_in": "TASK", "in_general": "Each meta-GGA is self-consistent on the ground state's structure and magnetic order, without spin–orbit coupling. Against measured gaps, our mean signed errors for s–p semiconductors and for insulators over 4.5 eV were: TASK +0.1 and −0.5 eV, mTASK +0.4 and +0.5, LAK −0.2 and −2.4, HLE17 −0.3 and −1.7, and r²SCAN −0.6 and −2.5. All were low for oxides with empty d shells, and TASK averaged −0.7 in oxides and fluorides. VASP gives the levels, and our own scripts find the band edges. Any check in GPAW calls Libxc through a wrapper of our own for LAK and HLE17, and makes some of its PAW files afresh."}, "structure": {"cell": {"a": 7.736, "c": 9.597}, "sites": [["Rb", "1a", 0, 0, 0], ["Rb", "2d", "1/3", "2/3", 0.3329], ["Sb", "2d", "1/3", "2/3", 0.8072], ["Br", "3e", 0.5, 0, 0], ["Br", "6i", 0.1658, 0.8342, 0.6582]], "relaxed_in": "r²SCAN+rVV10", "starting_structure": "a calculated one from the Materials Project"}, "values": {"band_gap_in_TASK_in_eV": 2.53, "excess_of_the_least_direct_gap_over_the_band_gap_in_TASK_in_eV": 0}, "notes_on_the_results": {"notes": ["Band gap in TASK, by VASP, on the structure that r²SCAN+rVV10 gave: 2.53 eV, direct, at Γ.", "Band gap in r²SCAN+rVV10 itself, by our DFT code in the ground state: 1.97 eV, direct, at Γ."]}, "run_times": {"this_calculation": ["VASP, TASK ground state and band-edge search (14 atoms, 18 k-points): 3.9 min on 16 vCPUs (AMD EPYC)."]}}